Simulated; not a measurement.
{"formula": "YTi3Fe8", "space_group": "R3m", "property": "magnetic ground state among collinear orders", "method": {"name": "r²SCAN", "program": "dft", "known_error": "On metals of V to Ni other than oxides and halides in our tests, it told rightly whether a magnet has a net moment or is an antiferromagnet in 82 of 96, made strong magnets' net moments 14% too large on average, and gave moments to 13 of 22 that have no magnetic order. Its competing phases and elements may have used any of our builds. Put on one zero, their energies agreed within 0.13 meV per atom in nine of ten, but about one magnetic run in fifty ended in another state."}, "notes": ["The moments are spins alone, and a site's is that within a sphere whose radius is about 0.4 of its atom's shortest bond.", "A label such as Ti1 counts that element's sites, in the structure's order.", "Moments that are too large can reverse the polarisation's sign, as they do in iron.", "r²SCAN puts the magnetic metals Cr, Fe and Co too low in energy beside many of their compounds, so one that has been made can seem unstable, most of all where that element is among its competing phases.", "In our tests r²SCAN made most magnetic metals' net moments too large, a few by over half. A weak moment can be several times too large, and even a large one may not be real."], "caution": "Some of these results are doubtful; see the notes after them.", "structure": {"cell": {"a": 4.93, "c": 24.215}, "sites": [["Y", "3a", 0, 0, 0], ["Ti", "3a", 0, 0, 0.1273], ["Ti", "3a", 0, 0, 0.4995], ["Ti", "3a", 0, 0, 0.621], ["Fe", "3a", 0, 0, 0.3121], ["Fe", "3a", 0, 0, 0.8128], ["Fe", "9b", 0.1657, 0.8343, 0.3986], ["Fe", "9b", 0.1678, 0.8322, 0.8934]], "relaxed_in": "r²SCAN", "starting_structure": "a guess, made by putting other elements into a known structure and scaling its cell"}, "values": {"magnetic_order": "ferrimagnetic", "kind_of_order_is_decided_in_this_method": true, "net_moment_μB_per_formula_unit": 13.51, "magnetisation_T": 0.93, "site_moments_μB": {"Y": -0.39, "Ti1": -1.23, "Ti2": -1.14, "Ti3": -1.4, "Fe1": 2.58, "Fe2": 2.54, "Fe3": 2.55, "Fe4": 2.56}, "spin_polarisation_at_fermi_level_percent": -20, "list_of_orders": [{"order": "the ground state's order (spins opposed in none of the Fe2–Fe4 pairs at 2.42 Å, none of the Fe2–Fe3 pairs at 2.43 Å, none of the Fe1–Fe4 pairs at 2.50 Å, none of the Fe1–Fe3 pairs at 2.53 Å and all of the Fe4–Ti1 pairs at 2.79 Å)", "energy_meV_per_magnetic_atom": 0}, {"order": "spins opposed in none of the Fe2–Fe4 pairs at 2.42 Å, none of the Fe2–Fe3 pairs at 2.43 Å, none of the Fe1–Fe4 pairs at 2.50 Å, all of the Fe1–Fe3 pairs at 2.53 Å and all of the Fe4–Ti1 pairs at 2.79 Å", "energy_meV_per_magnetic_atom": 74}, {"order": "spins opposed in none of the Fe2–Fe4 pairs at 2.42 Å, all of the Fe2–Fe3 pairs at 2.43 Å, none of the Fe1–Fe4 pairs at 2.50 Å, none of the Fe1–Fe3 pairs at 2.53 Å and none of the Fe4–Ti1 pairs at 2.79 Å (0.3 to 1.4 μB on Ti)", "energy_meV_per_magnetic_atom": 83}, {"order": "spins opposed in all of the Fe2–Fe4 pairs at 2.42 Å, none of the Fe2–Fe3 pairs at 2.43 Å, none of the Fe1–Fe4 pairs at 2.50 Å, none of the Fe1–Fe3 pairs at 2.53 Å and none of the Fe4–Ti1 pairs at 2.79 Å (0.2 to 1.4 μB on Ti)", "energy_meV_per_magnetic_atom": 85}]}, "ground_state": {"method": "r²SCAN", "program": "dft", "energy_above_hull_meV_per_atom": 29}, "notes_on_the_results": {"notes": ["By their coarse meshes of k-points, the list's energies can be several meV off.", "The polarisation is averaged over about 0.1 eV, and is negative since it favours the minority spin.", "Spins are parallel out to 2.53 Å, and opposed in all of the Fe4–Ti1 pairs at 2.79 Å and in all of the Fe4–Ti3 pairs at 2.87 Å. That leaves out the Ti atoms with smaller moments.", "This is the lowest state found from 63 collinear starts. The list's distances and energies, per magnetic atom, are from rougher runs with fewer k-points, on the structure relaxed from parallel spins. Some spins of a parallel start turned over by themselves, so there is no relaxed parallel state to compare with. The list leaves out further states, from +86 up. The atoms that count as magnetic here are 2/3 of the Ti and all of the Fe."]}}